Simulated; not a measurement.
{"formula": "Bi3ScO6", "space_group": "R-3", "property": "point defect", "of": {"defect": "Sc on Bi's site"}, "method": {"name": "r²SCAN supercell at one k-point, searched from several starting structures in PBEsol, corrected for its size, and set against HSE06's band edges", "program": "VASP 6.6.1, with our DFT code for the band edges and the permittivity, and pydefect 0.10.1 for the correction"}, "notes": ["Charges from +2 to −2 were calculated, in a supercell of 60 atoms whose images lie 10.2 Å apart. There, at one mean-value k-point, away from Γ, VASP relaxed 18 defect structures with PBEsol, and then, with r²SCAN, the best at each charge that the defect held. A relaxation stops, often at its first step in the second functional, once it is predicted to gain under 4 meV more in the first or 8 meV in the second, and that gain is counted. One that runs out of steps may have up to 50 meV left. The size correction (after Kumagai and Oba) uses a static permittivity of 19 to 36 by axis.", "The band edges are HSE06's, by our DFT code, 3.5 eV apart. Aligned by the mean electrostatic potential, HSE06's valence-band top lies 0.45 eV below r²SCAN's, and its conduction-band bottom 0.22 eV above r²SCAN's, whose gap is 2.79 eV with the supercell's settings. These values leave out spin–orbit coupling, which narrows the ground state's gap by 0.24 eV. Unless it is said below, a deep level stays put while those edges move, so its depth changes by that edge's shift.", "Where Sc has a partly filled d or f shell, its levels are less sure, since r²SCAN misplaces such a shell.", "An electron that might trap itself beside it wasn't sought. This Sc has no valence electron left to give once the defect's charge is 0, so at +2 the further holes are on the host's atoms. Only the nearest neighbours are listed, so longer bonds may be left out.", "The remaining notes are on the crystal's structure and ground state.", "With spin–orbit coupling a gap in r²SCAN is usually too narrow, so it needn't be nearer the real one than the gap without."], "caution": "Some of these results are doubtful; see the notes after them.", "structure": {"cell": {"a": 10.219, "c": 10.647}, "sites": [["Bi", "18f", 0.0488, 0.2577, 0.2023], ["Sc", "3a", 0, 0, 0], ["Sc", "3b", 0, 0, 0.5], ["O", "18f", 0.0213, 0.1723, 0.8767], ["O", "18f", 0.0533, 0.1965, 0.3928]], "relaxed_in": "r²SCAN", "starting_structure": "a calculated one from the Alexandria database"}, "values": {"stable_charges": null, "transition_levels": null, "formation_energy_with_fermi_level_at_valence_band_top_eV": null, "formation_energy_with_fermi_level_in_mid_gap_eV": null}, "ground_state": {"method": "r²SCAN", "program": "our DFT code", "energy_above_hull_meV_per_atom": 59, "magnetic_order": "none"}, "notes_on_the_results": {"notes": ["The defect's levels aren't settled, since the search for a trapped hole found only one that has at most a quarter of its orbital on any one atom, and whose depth this method can't give. Such a carrier can still be a small polaron that one atom shares with its neighbours. By r²SCAN or r²SCAN+rVV10, with the self-interaction taken out, most that we examined had over two thirds of their orbital on seven atoms.", "What follows is what came out all the same, and none of it is settled. As the Fermi level rises through the gap, the defect's charge goes from +2 to 0, then −2. (+2/0) isn't settled: at a charge of +1, its electron might trap itself in so polar a crystal, and no distortion that would trap it was calculated. Whatever that state's energy, the charges +2 and 0 cross 0.62 eV above the valence-band top and 2.84 eV below the conduction-band bottom. The charge of 0 may not be stable at all, since the state at a charge of +1 may lie lower. (0/−2) lies 2.74 eV above the valence-band top and 0.72 eV below the conduction-band bottom. It takes more than one electron at once (negative U), and there the charge −1 lies 0.27 eV higher.", "At a charge of 0, it has 6 O at 2.04 to 2.49 Å, where Bi had 5 O at 2.13 to 2.68 Å. At a charge of +2, it has 6 O at 2.05 to 2.44 Å, where Bi had 4 O at 2.13 to 2.40 Å. At a charge of −2, it has 6 O at 2.11 to 2.24 Å, where Bi had 4 O at 2.13 to 2.40 Å, and lies 0.3 Å off the site, and 2 O atoms have moved 1.1 Å off their sites.", "Formation energy, not settled: 0.75 eV with the Fermi level in mid-gap (−0.50 eV at the valence-band top and −0.70 eV at the conduction-band bottom), under the conditions of growth that favour the defect most, with chemical potentials, counted from the elements at 0 K, of −6.43 eV for Sc and 0.00 eV for Bi, in equilibrium with solid Bi₂O₃ from the Materials Project and solid Sc₂O₃ from the Materials Project. Where the energy is below zero, the defect would form until it had moved the Fermi level. These energies put the crystal 59 meV per atom above its competing phases of other formulas, so it is taken as level with them, which narrows the chemical potentials' range or fixes them.", "At a charge of −2 the defect can capture a hole from the valence-band top, which frees 2.47 eV. Its luminescence isn't settled, since its levels aren't, so these numbers are only for information. The atoms then move, by 8.4 amu^½ Å in mass-weighted distance, and give 1.12 eV to phonons, so the emission peaks at 1.35 eV. Of that relaxation, 0.24 eV is the correction for the cell's size, mostly for the ions' polarisation beyond it. The motion and its forces are only those within the cell. By the forces that set off that motion, the phonons' mean energy is 34 meV, and so the Huang–Rhys factor is 33. That makes the band 0.46 eV wide at half its height in the cold, and 0.60 eV at 300 K. The two states' parabolas cross 0.41 eV up, which is the classical barrier to capture without light. Any error in HSE06's gap passes into these energies. This capture is at the level (−1/−2), 2.47 eV above the valence-band top and 0.99 eV below the conduction-band bottom. That isn't among the levels above, since the state at a charge of −1 misses being stable by 0.27 eV where it comes nearest. In that state, with one unpaired electron and 40% of the atoms' spin on one Bi, it has 6 O at 2.09 to 2.33 Å, where Bi had 4 O at 2.13 to 2.40 Å, and 2 O atoms have moved 0.6 to 0.7 Å off their sites.", "These further numbers aren't settled. At a charge of +1 the search for a trapped hole found one that is bound by 0.40 eV, but only 22% of it lies on its leading atom. The distortion that traps the hole costs 0.76 eV, so that its light would peak at 2.30 eV. With a calculated band mass of 1.2 free-electron masses, a hydrogen-like model would bind the electron at a charge of +1 by roughly 0.077 eV.", "The remaining notes are on the crystal's structure and ground state.", "Without spin–orbit coupling, a wide gap in r²SCAN of an oxide of Bi is typically within about 10% of the measured edge of absorption."], "on_the_method": {"known_error": "This sort of defect wasn't checked systematically, but donors' levels deeper than 0.1 eV were 0.4 eV from measured ones on average, and anion vacancies' 0.6 eV; formation energies were 0.5 eV off for Schottky and Frenkel pairs, nearly all in halides, and a like calculation of neutral oxygen vacancies was 0.8 eV off."}}, "run_times": {"this_property": ["Our DFT code, r²SCAN single point (20 atoms, 54 k-points): 15 s on 4 vCPUs (Intel Xeon 6975P-C).", "Our DFT code, HSE06 single point with band energies (20 atoms, 54 k-points, bands at 1 k-point): 1.8 min on 16 vCPUs (AMD EPYC).", "Our DFT code, r²SCAN single point with band energies (20 atoms, 81 k-points, bands at 4 k-points): 17 s on 4 vCPUs (AMD EPYC).", "Our DFT code, r²SCAN DFPT Γ-point phonons, permittivity and Born charges with their ground state (20 atoms, 54 k-points, further k-points of its own for the field's response): 67 s on 16 vCPUs (AMD EPYC).", "pydefect, finite-size charge corrections, 26 runs: 2 to 5 s each on 4 vCPUs (AMD EPYC), summing to 72 s.", "Its runs, timed or not, include those on the perfect crystal, and any on an element, but not those behind its hull of competing phases."]}}